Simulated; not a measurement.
{"formula": "Ba2CaTeO6", "space_group": "Fm-3m", "property": "band gap", "method": {"name": "HSE06, without phonons or spin–orbit coupling, but for the values that name the coupling", "program": "dft"}, "notes": ["The change that spin–orbit coupling makes to the gap is from HSE06 made self-consistent with it."], "structure": {"cell": {"a": 8.41}, "sites": [["Ba", "8c", 0.25, 0.25, 0.25], ["Ca", "4a", 0, 0, 0], ["Te", "4b", 0.5, 0.5, 0.5], ["O", "24e", 0.2705, 0, 0]], "relaxed_in": "r²SCAN", "starting_structure": "a calculated one from the Materials Project"}, "values": {"band_gap_eV": 5.22, "gap_type": "direct", "valence_top_at": "Γ", "conduction_bottom_at": "Γ", "least_direct_gap_eV": 5.22, "band_gap_with_spin_orbit_eV": 5.22, "least_direct_gap_with_spin_orbit_eV": 5.22}, "ground_state": {"method": "r²SCAN", "program": "dft", "energy_above_hull_meV_per_atom": 0, "band_gap_eV": 4.17, "band_gap_with_spin_orbit_eV": 4.18, "magnetic_order": "none"}, "notes_on_the_results": {"on_the_method": {"known_error": "In our tests on crystals other than halides to which it gave 4 to 6 eV, HSE06 missed 14 measured band gaps by 0.4 eV on average, nearly always too narrow, and 28 edges of absorption by as much, either way."}}, "run_times": {"this_property": ["HSE06 single point with band energies (10 atoms, 4×4×4 k-mesh, bands at 1 k-point): 40 s on 16 vCPUs (Intel Xeon).", "HSE06 single point (10 atoms, 3×3×3 k-mesh): 7 s on 16 vCPUs (AMD EPYC).", "HSE06+SOC single point (10 atoms, 3×3×3 k-mesh): 31 s on 16 vCPUs (Intel Xeon).", "Together these used 21 vCPU-minutes."]}}